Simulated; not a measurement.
{"material": "amorphous La₀.₆Ta₀.₄O₁.₉ on monolayer MoS₂", "family": "amorphous insulators on monolayer channels", "design": {"channel": "MoS2", "host": "La", "guest": "Ta", "share": 0.4, "nitrogen": 0}, "what": "band alignment of amorphous La₀.₆Ta₀.₄O₁.₉ and monolayer MoS₂, as the mean of 16 stacks", "method": "A stack is periodic, with one perfect trigonal prismatic sheet of 12 formula units between the two faces of a film of the insulator. The film was melted and quenched alone by the learned potential PET-MAD, with every mass set to 25 u, and four hydrogens on each face, which extra anions balance (two H₂O in an oxide). Restraints kept it within 21 Å, the anions apart, and each hydrogen on an anion near its face. That potential, with D3's dispersion, laid the sheet on the film and set the stack's height. Then r²SCAN+rVV10 relaxed its atoms for up to about eight steps at Γ, and r²SCAN at one other k-point lined up the sheet and the film's middle by the potentials at their atoms. The insulator's edges are medians over 6 cells of the glass alone, which PET-MAD quenched and r²SCAN relaxed. They are from PBE0 with 1/ε∞ of exact exchange, in one snapshot of PET-MAD's zero-point and 300 K vibrations. The sheet is cut from the 2H crystal, as r²SCAN+rVV10 relaxes that. Its edges are the free sheet's in HSE06, each moved as spin–orbit coupling moves r²SCAN's. The code is our DFT code, but for the crystal, the spin–orbit shifts and the glass's ε∞, which are VASP's. The optical permittivity is from r²SCAN in VASP.", "check_against_measurements": {"summary": "This method failed its check, against 20 barriers for holes by photoemission on MoS₂ and WS₂ of one or more layers. A change of insulator was 1.31 eV off (root mean square), where 0.5 was allowed and predicting no change gives 1.28. The values were 1.0 eV off, and the worst, one each of TiO₂ and ZnO, 2.5 eV. Three changes of channel on silica were 0.95 eV off, against 0.57. Six conduction edges by internal photoemission were from 0.4 eV too low to 1.4 eV too high. These figures are from before hydrogen was tethered to the anions in the melt. The channel's gap, which the barrier for electrons subtracts, is unchecked, as are the density, the permittivity and the bonds.", "properties": {}}, "caveats": ["The barriers rest on the dipoles of the film's faces, which the potential and the assumed amount of hydrogen set, and the standard errors leave that out. The potential feels no long-range field, and nothing keeps a film unpolarised. So a stack's barriers are for the film's middle, between faces whose own can differ by 2 eV. An insulator that is grown on a sheet may meet it quite differently, and its screening of the sheet's gap isn't included.", "A stack has a gap if r²SCAN gives it over 0.3 eV at its one k-point. The others are averaged in, and the mean is unsound if they are the majority.", "By our own rule, a cell is partly crystallised if its cations' strongest Bragg peak is over half a perfect crystal's. Glassy ones have 0.15 to 0.4 of it, and some lie between.", "The hybrid's gaps of these glasses can miss those of real films by about 2 eV either way. Silica's is 9.9 eV against a measured 8.9 (Afanas'ev and Stesmans, 2000).", "The quick quench leaves defects in some films, such as molecules of water, or silicon with under four anions."], "percent_of_stacks_with_a_gap": 100.0, "channel_gap_ev": 2.088, "values": {"electron_barrier_ev": 3.2, "hole_barrier_ev": 0.585, "insulator_gap_ev": 5.873, "density_g_cm3": 6.863, "optical_permittivity": 4.043}, "standard_errors_of_sampling": {"electron_barrier_ev": 0.106, "hole_barrier_ev": 0.087, "insulator_gap_ev": 0.12, "density_g_cm3": 0.119, "optical_permittivity": 0.077}, "standard_deviation_between_stacks_ev": 0.261, "with_the_glass_edges_from": {"r2scan": {"electron_barrier_ev": 2.575, "hole_barrier_ev": -0.359}, "hse06": {"electron_barrier_ev": 2.991, "hole_barrier_ev": 0.304}, "dielectric_dependent_pbe0_at_rest": {"electron_barrier_ev": 3.349, "hole_barrier_ev": 0.657}}, "partly_crystallised_but_counted_with_the_rest": {"stacks": "1 of 16", "cells_of_the_glass": "1 of 6"}, "estimate_for_four_sheets": {"how": "No such stack was calculated. Four free sheets' edges are placed by the potentials at their outermost sheet's atoms, in the monolayer's line-up. They are from a 6×6 k-mesh, which can widen the gap by about 0.1 eV.", "electron_barrier_ev": 3.208, "hole_barrier_ev": 1.125, "channel_gap_ev": 1.541}, "definitions": "The barrier for holes is the channel's valence edge less the insulator's, and that for electrons is the insulator's conduction edge less the channel's. By our own rule, the glass's valence edge passes over one filled level for every 20 anions, which in oxides usually puts it 0.2 to 0.7 eV under the highest, and with nitrogen can put it further. Its conduction edge passes over up to as many empty levels that are spread over fewer than ten atoms.", "run_times": ["r²SCAN and HSE06 on the channel in our DFT code, 2 runs (3 to 12 atoms): 8 to 30 s each on 16 vCPUs (AMD EPYC, Intel Xeon).", "melt, quench and vibrations of the glass with PET-MAD, 6 runs (93 atoms): 707 to 1,874 s each on 4 vCPUs (AMD EPYC, Intel Xeon).", "r²SCAN relaxation of the glass in our DFT code, 6 runs (93 atoms): 169 to 746 s each on 16 vCPUs (AMD EPYC, Intel Xeon).", "levels of the glass in our DFT code, once with HSE06 and twice with dielectric-dependent PBE0, 6 runs (93 atoms): 213 to 417 s each on 16 vCPUs (AMD EPYC, Intel Xeon).", "melt and quench of the film with PET-MAD, 16 runs (116 atoms): 1,809 to 2,712 s each on 4 vCPUs (AMD EPYC).", "relaxation of the sheet on the film with PET-MAD and D3, 16 runs (152 atoms): 348 to 884 s each on 4 vCPUs (AMD EPYC).", "r²SCAN+rVV10 relaxation of the stack in our DFT code, 16 runs (152 atoms): 69 to 183 s each on 16 vCPUs (AMD EPYC, Intel Xeon)."]}